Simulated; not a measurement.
{"material": "amorphous Si₅₁C₂₈N₁₅H₆ at 2.191 g/cm³", "nominal_atomic_percent": {"C": 28.0, "H": 6.0, "N": 15.0, "Si": 51.0}, "how_its_cells_were_made": "Learned potentials (NEPs) cooled 6 melts of about 105 atoms (starting temperature 3100 to 3900 K) at 8.4 to 120 K/ps, at the stated density. Of several coolings of each, the amorphous one of lowest energy was annealed by the learned potential PET-MAD. The amorphous ones were 5 from the NEP fitted to PBEsol. VASP, in r²SCAN+rVV10 without spin, then relaxed each glass's atoms at 0 K. Springs hindered gas molecules from forming while it was hot. The density is an input. So fast a quench leaves far more dangling bonds than a real film has, and the composition may really crystallise or unmix.", "remarks": ["Some of these results are doubtful; see the notes after them."], "cell": "Number 4 of 4. One cell's values scatter about the glass's.", "atoms_in_the_cell": {"C": 30, "H": 6, "N": 16, "Si": 54}, "structure": {"method": "A learned potential's quench, last relaxed in r²SCAN+rVV10 by our DFT code.", "cubic_cell_side_angstrom": 11.689, "positions_angstrom": {"C": [[1.93, 4.14, 2.04], [3.84, 8.86, 4.68], [5.56, 10.82, 6.57], [3.85, 4.28, 11.11], [3.61, 1.86, 6.77], [10.1, 9.62, 4.29], [4.06, 10.87, 0.62], [1.81, 1.17, 1.02], [1.9, 1.67, 3.96], [3.81, 11.45, 9.06], [3.97, 11.26, 2.25], [0.08, 9.98, 8.0], [3.57, 3.99, 4.68], [11.04, 1.81, 11.15], [11.69, 5.72, 6.89], [2.3, 4.05, 8.44], [3.09, 8.99, 7.55], [1.09, 1.1, 8.38], [2.11, 0.97, 11.35], [9.91, 0.68, 8.46], [7.14, 8.84, 4.63], [5.99, 1.93, 4.87], [0.89, 8.35, 5.46], [4.54, 2.51, 2.08], [1.22, 6.89, 0.52], [8.85, 10.03, 7.04], [10.96, 3.43, 8.84], [1.32, 10.55, 3.49], [2.1, 9.26, 10.45], [11.41, 4.14, 4.04]], "H": [[4.7, 4.49, 7.12], [8.74, 2.42, 4.73], [9.94, 6.0, 9.11], [4.74, 8.97, 9.79], [7.77, 1.31, 2.89], [9.15, 4.71, 7.23]], "N": [[2.25, 11.12, 6.21], [5.26, 6.23, 4.76], [8.16, 11.64, 5.18], [4.91, 1.65, 11.1], [2.94, 8.74, 1.86], [0.2, 8.17, 2.54], [10.92, 5.69, 1.74], [11.28, 0.12, 5.77], [1.05, 3.04, 6.27], [9.98, 6.83, 4.44], [10.03, 7.95, 0.09], [2.33, 6.61, 3.54], [8.26, 8.26, 2.26], [2.85, 6.26, 6.34], [2.0, 6.4, 9.35], [0.95, 4.46, 11.11]], "Si": [[6.69, 8.98, 2.69], [2.49, 7.5, 5.08], [1.16, 0.11, 4.86], [2.41, 4.84, 10.13], [3.13, 9.86, 3.19], [7.09, 11.37, 10.12], [1.49, 9.52, 6.88], [5.05, 3.15, 10.22], [11.37, 0.12, 7.55], [9.71, 2.02, 9.62], [3.79, 0.4, 10.85], [8.33, 8.18, 0.52], [0.77, 2.95, 3.01], [3.13, 1.24, 2.43], [11.03, 7.34, 5.97], [8.91, 8.34, 3.94], [0.1, 9.2, 3.93], [2.69, 0.48, 7.69], [0.69, 0.74, 10.2], [2.56, 2.63, 5.41], [1.31, 7.56, 10.44], [8.61, 11.21, 8.44], [5.73, 5.38, 3.14], [0.43, 10.1, 9.9], [0.92, 2.87, 7.99], [5.6, 11.66, 8.36], [5.88, 1.64, 0.89], [10.68, 8.33, 10.14], [0.17, 4.33, 5.68], [1.81, 7.55, 2.15], [2.61, 9.76, 0.48], [3.9, 3.2, 8.04], [4.03, 9.82, 6.27], [7.33, 2.1, 10.53], [11.6, 1.47, 1.28], [5.13, 3.15, 3.83], [10.65, 5.59, 3.42], [11.61, 3.36, 10.49], [10.35, 5.02, 8.07], [5.7, 10.98, 1.54], [7.27, 10.27, 5.87], [4.18, 5.32, 5.76], [0.88, 11.04, 1.69], [0.83, 5.17, 0.99], [5.33, 1.14, 6.34], [5.49, 7.92, 4.32], [3.05, 5.07, 3.22], [9.73, 10.92, 5.45], [3.62, 3.86, 1.16], [11.21, 7.35, 1.19], [1.82, 5.78, 7.71], [10.19, 8.87, 7.72], [7.68, 1.42, 4.39], [3.5, 9.55, 9.2]]}}, "density": {"method": "It's an input.", "g_per_cm3": 2.19}, "pressure": {"method": "The static pressure at that density, in r²SCAN+rVV10 by our DFT code.", "known_error": "It was within 1.5 GPa of VASP's in 19 films. It depends on the quench, and isn't a prediction of a deposited film's stress.", "gpa": -3.5}, "thermal_conductivity": {"method": "Calculated by the harmonic theory of Allen and Feldman, in r²SCAN+rVV10 without spin, by our plane-wave PAW DFT code. That relaxed the cell's atoms again at its volume, to 0.003 eV/Å, and found its force constants by perturbation theory, at 500 eV and the k-point (¼, ¼, ¼). They were interpolated to 4×4×4 wavevectors. The long-ranged forces of the Born charges are left out in this cell, where the filled and empty levels at that k-point, which may be a defect's, lie within 0.5 eV, and the levels there are smeared by 0.05 eV. A mode's diffusivity sums its couplings to the others by the heat flux, and we gave that sum's delta function a Gaussian's standard deviation of 1.5 meV, which is four spacings of the lower half of the modes. The modes have Bose–Einstein statistics, and the structure is frozen at every temperature. Anharmonicity, the long free paths of sound waves, any electrons' heat and a film's interfaces are left out.", "known_error": "It failed its check, and can read far too low. For 17 films of silicon nitride, silicon and carbon at room temperature, it gave a median 0.7 of the measured value, and 0.4 to 1.0 for eight in ten. It told them apart no better than one constant does. Hydrogenated silicon came out at a third of the measured value, and a bulk diamond-like carbon at under a tenth. Three carbon films read 0.8 to 1.5 at room temperature, and 0.4 to 0.9 at 100 K.", "cautions": ["Some of these results are doubtful; see the notes after them."], "at_300_k_w_per_m_k": 0.783, "along_x_y_and_z_at_300_k_w_per_m_k": [0.559, 0.796, 0.994], "by_temperature_w_per_m_k": {"100 K": 0.353, "150 K": 0.526, "200 K": 0.645, "250 K": 0.726, "300 K": 0.783, "400 K": 0.852, "500 K": 0.891, "600 K": 0.914}, "notes_on_the_results": {"cautions": ["In this cell, halving or doubling the Gaussian changes the value at 100 K by 15%."]}}, "notes_on_the_results": {"remarks": ["1 of the 6 melts ended with crystallites or stacked layers, and is left out.", "At this density 1 of the 6 melts ended with a large hole, or with no network that runs through the cell in all three directions, and is left out.", "The cells that count have small voids, as 3% of their volume lies over 2.5 Å from any atom."]}, "run_times": ["r²SCAN+rVV10 relaxation, perturbation theory and Allen–Feldman sums in our DFT code (106 atoms): 621 s on 16 vCPUs (AMD EPYC)."]}